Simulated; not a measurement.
{"formula": "Ti2CuN", "space_group": "Cmcm", "property": "orbital make-up of the electronic states", "method": {"name": "r²SCAN, with Löwdin's projections of the states", "program": "our DFT code", "known_error": "In our tests on 61 crystals, our DFT code and VASP agreed within 0.05 eV on a centre and 1 point on a share nine times in ten, but another choice of orbitals often changes a share by 10 to 60% of itself, and typically moves a centre by 0.1 eV, or by 0.3 for an early metal's d and 0.7 for a metal's p."}, "notes": ["Our DFT code projects the states on free atoms' orbitals, made orthogonal by Löwdin's method, and our own script averages over energy, so counts and shares are approximate.", "A shell's centre is the mean energy of the middle 80% of its filled states, over all its element's atoms, and its marks are the means around their 10% and 90% points. Its count includes its share of the bonds, so a formally empty shell has one too.", "What a shell has below the lowest energy that is counted, as in the 2s bands of N, O and F, is left out, so its count can be short.", "Energies are from the Fermi level, and states are counted down to −12 eV. A shell may have gaps between its marks, so its centre is a mean and needn't be a level. Weight in a distant band can pull a mark far out, and the centre too.", "Densities of states are of both spins, and are converged to about 5%, except beside narrow peaks and in dips. Those at the Fermi level are averaged over about 0.1 eV, so beside a steep edge they take in its tail.", "The rest of the states lies in shells that aren't named, such as most elements' outer s, or in no orbital, as between the atoms. Most metals' empty p shells aren't projected on, so their neighbours' counts and shares take in part of that weight."], "structure": {"cell": {"a": 2.963, "b": 15.601, "c": 4.159}, "sites": [["Ti", "4c", 0, 0.104, 0.25], ["Ti", "4c", 0, 0.2886, 0.25], ["Cu", "4c", 0, 0.4586, 0.25], ["N", "4c", 0, 0.6967, 0.25]], "relaxed_in": "r²SCAN", "starting_structure": "a calculated one from the Alexandria database"}, "values": {"filled_shells": {"Ti 3d": {"electrons_per_atom": 2.8, "centre_eV": -2.5, "lower_mark_eV": -6.0, "upper_mark_eV": -0.4}, "Cu 3d": {"electrons_per_atom": 9.7, "centre_eV": -3.29, "lower_mark_eV": -4.1, "upper_mark_eV": -2.4}, "N 2p": {"electrons_per_atom": 4.1, "centre_eV": -5.58, "lower_mark_eV": -6.9, "upper_mark_eV": -4.2}}, "states_at_the_fermi_level_per_eV_per_atom": 0.45, "mean_states_per_eV_per_atom_in_ranges_from_the_fermi_level": {"−1.5 to 0 eV": 0.61, "−0.3 to 0 eV": 0.42, "0 to 0.3 eV": 0.55, "0 to 1.5 eV": 0.66}, "shares_at_the_fermi_level_percent": {"Ti 3d": 77, "Cu 3d": 5, "N 2p": 3, "the rest": 16}, "states_at_the_fermi_level_per_eV_per_atom_of_its_element": {"Ti 3d": 0.69, "Cu 3d": 0.091, "N 2p": 0.051}}, "ground_state": {"method": "r²SCAN", "program": "our DFT code", "energy_above_hull_meV_per_atom": 5, "magnetic_order": "none"}, "notes_on_the_results": {"notes": ["Within 1.5 eV of the Fermi level the density of states, per eV and atom and averaged over about 0.1 eV, is highest (0.93) at −1.00 eV. It stays above half of that from −1.38 to −0.33 eV. Within 1.5 eV of the Fermi level it is lowest (0.41) at −0.15 eV."]}, "run_times": {"this_property": ["Our DFT code, r²SCAN single point with density of states (8 atoms, 1,296 k-points, 7,744-point k-mesh for the density of states): 41 s on 16 vCPUs (AMD EPYC)."]}}